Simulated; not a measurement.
{"formula": "Ta3Nb4W4", "space_group": "C2/m", "property": "orbital make-up of the electronic states", "method": {"name": "r²SCAN, with Löwdin's projections of the states", "program": "our DFT code", "known_error": "In our tests on 61 crystals, our DFT code and VASP agreed within 0.05 eV on a centre and 1 point on a share nine times in ten, but another choice of orbitals often changes a share by 10 to 60% of itself, and typically moves a centre by 0.1 eV, or by 0.3 for an early metal's d and 0.7 for a metal's p."}, "notes": ["Our DFT code projects the states on free atoms' orbitals, made orthogonal by Löwdin's method, and our own script averages over energy, so counts and shares are approximate.", "A shell's centre is the mean energy of the middle 80% of its filled states, over all its element's atoms, and its marks are the means around their 10% and 90% points. Its count includes its share of the bonds, so a formally empty shell has one too.", "Energies are from the Fermi level, and states are counted down to −17 eV. A shell may have gaps between its marks, so its centre is a mean and needn't be a level. Weight in a distant band can pull a mark far out, and the centre too.", "Densities of states are of both spins, and are converged to about 5%, except beside narrow peaks and in dips. Those at the Fermi level are averaged over about 0.1 eV, so beside a steep edge they take in its tail.", "The rest of the states lies in shells that aren't named, such as most elements' outer s, or in no orbital, as between the atoms. Most metals' empty p shells aren't projected on, so their neighbours' counts and shares take in part of that weight.", "These states are calculated without spin–orbit coupling, which would split Ta 5d and W 5d."], "structure": {"cell": {"a": 29.063, "b": 4.589, "c": 2.824, "beta": 93.42}, "sites": [["Ta", "2a", 0, 0, 0], ["Ta", "4i", 0.3624, 0, 0.9144], ["Nb", "4i", 0.1831, 0, 0.4614], ["Nb", "4i", 0.4534, 0, 0.622], ["W", "4i", 0.0919, 0, 0.7193], ["W", "4i", 0.272, 0, 0.1826]], "relaxed_in": "r²SCAN", "starting_structure": "a calculated one from the Alexandria database"}, "values": {"filled_shells": {"Ta 5d": {"electrons_per_atom": 4.0, "centre_eV": -1.91, "lower_mark_eV": -3.9, "upper_mark_eV": -0.4}, "Nb 4d": {"electrons_per_atom": 4.3, "centre_eV": -1.94, "lower_mark_eV": -4.1, "upper_mark_eV": -0.4}, "W 5d": {"electrons_per_atom": 4.9, "centre_eV": -2.13, "lower_mark_eV": -4.0, "upper_mark_eV": -0.6}}, "states_at_the_fermi_level_per_eV_per_atom": 0.9, "mean_states_per_eV_per_atom_in_ranges_from_the_fermi_level": {"−1.5 to 0 eV": 1.26, "−0.3 to 0 eV": 1.0, "0 to 0.3 eV": 0.74, "0 to 1.5 eV": 0.47}, "shares_at_the_fermi_level_percent": {"Nb 4d": 35, "Ta 5d": 27, "W 5d": 23, "the rest": 14}, "states_at_the_fermi_level_per_eV_per_atom_of_its_element": {"Ta 5d": 0.91, "Nb 4d": 0.87, "W 5d": 0.58}}, "ground_state": {"method": "r²SCAN", "program": "our DFT code", "energy_above_hull_meV_per_atom": 36, "magnetic_order": "none"}, "notes_on_the_results": {"notes": ["Within 1.5 eV of the Fermi level the density of states, per eV and atom and averaged over about 0.1 eV, is highest (1.52) at −0.60 eV. It stays above half of that from −2.38 to +0.13 eV, which reaches beyond those 1.5 eV. Within 1.5 eV of the Fermi level it is lowest (0.36) at +0.70 eV."]}, "run_times": {"this_property": ["Our DFT code, r²SCAN single point with density of states (11 atoms, 832 k-points, 5,175-point k-mesh for the density of states): 1.9 min on 16 vCPUs (AMD EPYC)."]}}